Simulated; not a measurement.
{"formula": "BaGdZn3GaO7", "space_group": "P6_3mc", "property": "surface energy and band edges", "of": {"face": "(1 0 -1 1)", "terminations": ["2 Zn, with BaO at 0.83 Å beneath it as cut", "Ga, with 2 Zn at 0.39 Å and 2 O at 0.48 Å beneath it as cut"]}, "method": {"name": "r²SCAN on a slab", "program": "dft"}, "notes": ["The cut breaks 8.0 Zn–O (1.92 to 1.99 Å), 5.3 Ba–O (3.20 Å), 1.3 Ga–O (1.84 Å) and 1.3 Gd–O (2.33 Å) bonds per nm², besides 4.0 Ba–O (3.58 Å) contacts, for the two new faces together.", "The slab's two sides differ, so its energy and stress are their means, and any pair of numbers is in the order of the terminations.", "The slab is bare and stoichiometric. A learned potential (PET-OMat, with Tb for Gd) chose its cut.", "The remaining notes are on the crystal's structure and ground state.", "The gap in r²SCAN is typically 20 to 30% too narrow, by our tests.", "r²SCAN can choose the wrong magnetic order, or give one to a crystal that really has none."], "caution": "Some of these results are doubtful; see the notes after them.", "values": {"mean_surface_energy_J_per_m2": null, "ionisation_energy_eV": null, "electron_affinity_eV": null}, "structure": {"cell": {"a": 6.368, "c": 10.38}, "sites": [["Ba", "2b", "1/3", "2/3", 0], ["Gd", "2b", "1/3", "2/3", 0.3469], ["Zn", "6c", 0.1701, 0.8299, 0.6614], ["Ga", "2a", 0, 0, 0.4113], ["O", "2a", 0, 0, 0.2311], ["O", "6c", 0.1573, 0.8427, 0.4704], ["O", "6c", 0.4935, 0.5065, 0.2088]], "relaxed_in": "r²SCAN", "starting_structure": "a calculated one from the Open Quantum Materials Database", "slab": {"atoms": 130, "thickness_A": 24.4, "surface_cell": {"a": 6.37, "b": 12.18, "gamma": 74.8}}}, "ground_state": {"method": "r²SCAN", "program": "dft", "energy_above_hull_meV_per_atom": 0, "magnetic_order": "ferromagnetic", "kind_of_order_is_decided_in_this_method": false}, "notes_on_the_results": {"notes": ["As cut, the slab has an electric field inside, from a polar cut or from charge that passes between its sides, and it wasn't relaxed. Another termination of this face needn't have one. Such a field tilts a slab's levels, and makes its energy depend on its thickness. So its figures are unreliable, and none is given as a value.", "The remaining notes are on the crystal's structure and ground state.", "The magnetic order is undecided, since the lowest states are too close to rank with confidence.", "The gap depends on the order: in r²SCAN and on the same k-points, another state, with opposed spins and no net moment, has a gap that is 0.06 eV wider."], "on_the_method": {"known_error": "None applies, since it gives no value."}}, "run_times": {"this_property": ["The learned potential PET-OMat, first guess at the structure, which DFT may not use (26 atoms): 11 s on 4 vCPUs (AMD EPYC).", "The learned potential PET-OMat, screening and relaxations of candidate slabs, 7 runs: from 10 s (at most 96 atoms) to 9.5 min (at most 200 atoms, 8 faces) on 16 vCPUs (AMD EPYC), summing to 27 min.", "r²SCAN single point, 13 runs (spin-polarised): from 90 s (52 atoms, 4 k-points, cell with vacuum) to 2.7 h (130 atoms, 8 k-points, cell with vacuum) on 16 vCPUs, summing to 8.3 h.", "r²SCAN single point, 5 runs (26 atoms, spin-polarised): from 2.6 min (48 k-points) to 5.6 min (56 k-points) on 4 vCPUs, summing to 23 min.", "r²SCAN single point, 3 runs (130 atoms, spin-polarised, cell with vacuum): from 51 min to 81 min (both of those: 45 k-points) on 32 vCPUs, summing to 3.3 h.", "r²SCAN relaxation in a fixed cell, 3 runs (spin-polarised, cell with vacuum): from 7.6 min (52 atoms, 6 k-points, 5 steps) to 52 min (78 atoms, 6 k-points, 8 steps) on 16 vCPUs, summing to 1.7 h.", "r²SCAN relaxation in a fixed cell (156 atoms, 4 k-points, spin-polarised, cell with vacuum, 11 steps): 47 min on 32 vCPUs (AMD EPYC).", "r²SCAN single point with band energies (78 atoms, 8 k-points, bands at 14 k-points, spin-polarised, cell with vacuum): 25 min on 16 vCPUs (Intel Xeon).", "r²SCAN single point with band energies (26 atoms, 32 k-points, bands at 1 k-point, spin-polarised): 1.9 min on 4 vCPUs (Intel Xeon).", "r²SCAN single point with band energies (156 atoms, 4 k-points, bands at 12 k-points, spin-polarised, cell with vacuum): 20 min on 32 vCPUs (AMD EPYC).", "HSE06 single point, 2 runs (spin-polarised): 4.1 min (26 atoms, 32 k-points) and 1.7 h (52 atoms, 4 k-points, cell with vacuum) on 16 vCPUs.", "Together these used 345 vCPU-hours.", "These runs were for 6 cuts of its faces together."]}}